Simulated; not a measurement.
{"formula": "CoS", "space_group": "P6_3/mmc", "property": "Bader charges", "method": {"name": "r²SCAN, with Bader's analysis of the density", "program": "our DFT code", "known_error": "In our tests on over 100 crystals, our DFT code's and VASP's mean charges of an element differed by 0.01 e in the median, and by about 0.3 e at most, in perchlorates, where our DFT code's match a calculation with all the electrons."}, "notes": ["A Bader charge is not an oxidation state: in a salt it's usually smaller, and in an alloy it also counts how the atoms share the space.", "Our own script averages the atoms' charges, and gives any maximum of the density on a bond between two like atoms of a non-metal or metalloid to those atoms.", "Electrons between the atoms, as in an electride, count as an atom's unless the density has a maximum there.", "The remaining notes are on the crystal's structure and ground state.", "A real form can lie above another if it is made at high pressure or temperature. DFT can also misrank two forms, as r²SCAN puts rutile above anatase, and hcp Co above bcc.", "A non-collinear magnetic order, of which none was calculated, may be lower.", "Without a U, r²SCAN can turn an insulating sulfide or selenide with moments into a metal, as r²SCAN did GaV₄S₈ in our tests, though most such metals had no gap in HSE06 either.", "r²SCAN can give a metal moments that are too large, or that the real one lacks, and can choose the wrong order."], "caution": "The crystal's structure or ground state is in some doubt; see the notes after the results.", "structure": {"cell": {"a": 3.419, "c": 5.168}, "sites": [["Co", "2a", 0, 0, 0], ["S", "2c", "1/3", "2/3", 0.25]], "relaxed_in": "r²SCAN", "starting_structure": "a calculated one from the Materials Project"}, "values": {"mean_charges_e": {"Co": 0.75, "S": -0.75}, "mean_basin_volumes_Å3": {"Co": 9.5, "S": 16.7}}, "ground_state": {"method": "r²SCAN", "program": "our DFT code", "energy_above_hull_meV_per_atom": 139, "magnetic_order": "antiferromagnetic"}, "notes_on_the_results": {"notes": ["The remaining notes are on the crystal's structure and ground state.", "The crystal lies 139 meV per atom above another structure of this formula, one from our own calculations in space group F-43m.", "In its magnetic order, a distortion strains the crystal by up to 0.2% and shifts atoms by up to 0.02 Å, which is averaged out in the structure that is given."]}, "run_times": {"this_property": ["Our DFT code, r²SCAN single point with Bader charges (8 atoms, 840 k-points, spin-polarised): 30 s on 16 vCPUs (AMD EPYC)."]}}